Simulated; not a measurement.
{"formula": "AgVO3", "space_group": "Cm", "property": "Seebeck coefficient against doping and temperature", "of": {"carriers": "electrons"}, "method": {"name": "Boltzmann equation at a constant relaxation time, on HSE06's bands with spin–orbit coupling, as our own script fitted them to its levels and r²SCAN's", "program": "The DFT code and BoltzTraP2 26.3.1", "known_error": "In our only tests with gaps over 1 eV in r²SCAN, on three oxides and TiCoSb, whose gaps reach 2.2 eV, it fell short of all 14 measured coefficients, typically by a third. Our checks add no k-points between the lines that a note describes, so a value can occasionally be off by several times what they show, above all where many bands cross near an edge, as in a supercell."}, "notes": ["Each mass is that of one parabolic band with as many electrons and the same conductivity or Seebeck coefficient.", "The values without an axis are for grains of all orientations side by side. In so low a symmetry the axes are the conductivity's principal ones, which are found anew at each doping and temperature.", "While one sign of carrier conducts, the coefficient depends on how the relaxation time changes with energy, and not on its length. The second set of values has scattering in proportion to the density of states, which in doped crystals missed measurements by more, nearly always falling short, and sometimes had the wrong sign.", "Doping only moves the Fermi level in the static crystal's bands, which is crude at 10²¹ per cm³. Phonon drag and polarons are left out, and whether the crystal can be so doped or so heated isn't calculated.", "The remaining notes are on the crystal's structure and ground state.", "r²SCAN puts Cu's and Ag's filled d levels too high, so such a compound's gap is typically 0.8 to 1.5 eV too narrow, and can close."], "caution": "Some of these results are doubtful; see the notes after them.", "values": {"net_doping_per_cm3": [1e+18, 1e+19, 1e+20, 1e+21], "seebeck_coefficient_microvolt_per_K": {"300 K": [-708, -510, -313, -130], "600 K": [-782, -584, -386, -192], "900 K": [-819, -621, -423, -226]}, "seebeck_coefficient_with_scattering_by_density_of_states_microvolt_per_K": {"300 K": [-672, -474, -276, -90], "600 K": [-745, -547, -349, -157], "900 K": [-789, -591, -393, -198]}, "seebeck_coefficient_by_axis_microvolt_per_K": {"best conducting": {"300 K": [-680, -482, -284, -161], "600 K": [-816, -618, -420, -223], "900 K": [-847, -648, -450, -251]}, "second": {"300 K": [-741, -543, -346, -98], "600 K": [-742, -544, -346, -150], "900 K": [-776, -577, -379, -180]}, "third": {"300 K": [-709, -510, -312, -112], "600 K": [-752, -553, -354, -151], "900 K": [-778, -580, -381, -180]}}, "conductivity_over_relaxation_time_1e18_per_ohm_m_s": {"300 K": [0.0079, 0.078, 0.78, 7.1], "600 K": [0.0063, 0.063, 0.63, 5.8], "900 K": [0.0051, 0.051, 0.51, 4.8]}, "conductivity_over_relaxation_time_by_axis_1e18_per_ohm_m_s": {"best conducting": {"300 K": [0.011, 0.11, 1.1, 10], "600 K": [0.01, 0.1, 1.0, 10], "900 K": [0.0094, 0.094, 0.94, 9.3]}, "second": {"300 K": [0.0094, 0.095, 0.95, 8.2], "600 K": [0.0066, 0.066, 0.65, 5.5], "900 K": [0.0044, 0.044, 0.43, 3.8]}, "third": {"300 K": [0.0032, 0.032, 0.32, 2.9], "600 K": [0.0023, 0.023, 0.23, 1.9], "900 K": [0.0016, 0.016, 0.15, 1.3]}}, "fermi_level_above_the_conduction_band_bottom_eV": {"300 K": [-0.16, -0.1, -0.04, 0.05], "600 K": [-0.36, -0.25, -0.12, 0.01], "900 K": [-0.59, -0.41, -0.23, -0.04]}, "conductivity_mass_in_electron_masses": {"300 K": [3.6, 3.6, 3.6, 3.9], "600 K": [4.5, 4.5, 4.5, 4.8], "900 K": [5.5, 5.5, 5.5, 5.9]}, "seebeck_mass_in_electron_masses": {"300 K": [5.3, 5.3, 5.2, 5.0], "600 K": [4.7, 4.7, 4.7, 4.5], "900 K": [4.2, 4.2, 4.1, 4.0]}, "highest_power_factor_over_relaxation_time_1e10_W_per_m_K2_s": {"300 K": 12, "600 K": 22, "900 K": 24}, "doping_at_that_power_factor_per_cm3": {"300 K": 7e+20, "600 K": 1e+21, "900 K": 1e+21}, "seebeck_coefficient_at_that_power_factor_microvolt_per_K": {"300 K": -158, "600 K": -192, "900 K": -226}, "gap_of_these_bands_eV": 2.83}, "structure": {"cell": {"a": 18.106, "b": 3.553, "c": 8.012, "beta": 104.64}, "sites": [["Ag", "2a", 0, 0, 0], ["Ag", "2a", 0.0988, 0, 0.7311], ["Ag", "2a", 0.2973, 0, 0.9079], ["Ag", "2a", 0.5508, 0, 0.3697], ["V", "2a", 0.2294, 0, 0.4303], ["V", "2a", 0.4205, 0, 0.6383], ["V", "2a", 0.6772, 0, 0.0944], ["V", "2a", 0.8719, 0, 0.3021], ["O", "2a", 0.1428, 0, 0.4645], ["O", "2a", 0.2005, 0, 0.1529], ["O", "2a", 0.2894, 0, 0.6247], ["O", "2a", 0.3601, 0, 0.3651], ["O", "2a", 0.4279, 0, 0.8517], ["O", "2a", 0.5129, 0, 0.6302], ["O", "2a", 0.5852, 0, 0.104], ["O", "2a", 0.6712, 0, 0.8814], ["O", "2a", 0.7389, 0, 0.3607], ["O", "2a", 0.8126, 0, 0.1024], ["O", "2a", 0.8989, 0, 0.575], ["O", "2a", 0.9587, 0, 0.27]], "relaxed_in": "r²SCAN", "starting_structure": "a calculated one from the Materials Project"}, "ground_state": {"method": "r²SCAN", "program": "dft", "energy_above_hull_meV_per_atom": 0, "magnetic_order": "none"}, "notes_on_the_results": {"notes": ["The bands are r²SCAN's, corrected by a fit to HSE06's own levels at 36 k-points. Near the edges the fit misses a point that is left out of it by about 4 meV, on average.", "The bands have a gap of 2.83 eV, against a gap of 1.72 eV in r²SCAN with spin–orbit coupling.", "Within 0.3 eV of their bottom, the conduction bands have minima at the zone-boundary point k = (0.5, 0.5, 0) (one valley), at the zone-boundary point k = (0, 0, 0.5) (one valley, 0.01 eV higher), at a point near k = (1, 0.44, 0) (2 valleys, 0.09 eV higher) and at the zone-boundary point k = (0.5, 0.5, 0) (one valley, 0.26 eV higher). Here k is in the reciprocal axes of the conventional cell. Valleys with a barrier of under 15 meV between them count as one. Where two bands cross, the interpolation can make the crossing look like a valley.", "The sums count the calculated bands' states within 1.2 eV of the band edges, with BoltzTraP2's limit on the Fermi function's argument (fd._FD_XMAX) set to 60. For the second set, our script finds the mean squared velocity at each energy in bins of 0.005 meV, on up to eight randomly shifted k-meshes.", "BoltzTraP2 interpolated the bands from 691 k-points that symmetry leaves distinct, and misses further points near the edges by about 1 meV. The crystal's lattice planes lie up to 8.8 Å apart, so each k-point near a band edge was put on a line of 16 across the zone, at right angles to those planes. As a check, the sums were repeated with lines of half as many, and with a Fourier series that is smoother from one line to the next, each time with other random shifts. That changes the given tables of Seebeck coefficients and conductivities by 1% or less, with a coefficient's size taken as at least 86 μV/K and at most 500.", "The highest power factor is sought among the dopings of 10¹⁷ to 10²¹ per cm³ that give the coefficient the carriers' own sign, and leave the Fermi level within 0.5 eV of the gap. At 600 and 900 K it is still rising at one of those limits."]}, "run_times": {"this_property": ["r²SCAN+SOC single point with band energies, 12 runs (20 atoms, 60 k-points): from 29 s (bands at 6 k-points) to 3.8 min (bands at 73 k-points) on 16 vCPUs, summing to 25 min.", "Gaussian-process model of a hybrid's correction to the bands, 3 runs: 1 to 3 s each on 4 vCPUs (AMD EPYC), summing to 5 s.", "HSE06+SOC single point with band energies, 3 runs (20 atoms, 15 k-points, light settings): from 2.3 min (bands at 9 k-points) to 3.1 min (bands at 12 k-points) on 32 vCPUs (AMD EPYC), summing to 8.1 min.", "BoltzTraP2, band interpolation and Boltzmann transport, 3 runs (20 atoms, 40 bands): from 34 s (351 irreducible k-points) to 42 s (691 irreducible k-points) on 4 vCPUs (AMD EPYC), summing to 1.9 min.", "BoltzTraP2, band interpolation and search for valleys (20 atoms, 40 bands, 183 irreducible k-points): 5 s on 4 vCPUs (AMD EPYC).", "Together these used 11 vCPU-hours."]}}